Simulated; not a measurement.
{"formula": "TiRh3Al2", "space_group": "P4/mmm", "property": "orbital make-up of the electronic states", "method": {"name": "r²SCAN, with Löwdin's projections of the states", "program": "our DFT code", "known_error": "In our tests on 61 crystals, our DFT code and VASP agreed within 0.05 eV on a centre and 1 point on a share nine times in ten, but another choice of orbitals often changes a share by 10 to 60% of itself, and typically moves a centre by 0.1 eV, or by 0.3 for an early metal's d and 0.7 for a metal's p."}, "notes": ["Our DFT code projects the states on free atoms' orbitals, made orthogonal by Löwdin's method, and our own script averages over energy, so counts and shares are approximate.", "A shell's centre is the mean energy of the middle 80% of its filled states, over all its element's atoms, and its marks are the means around their 10% and 90% points. Its count includes its share of the bonds, so a formally empty shell has one too.", "Energies are from the Fermi level, and states are counted down to −12 eV, or −17 for Ti 3d and Al 3p. A shell may have gaps between its marks, so its centre is a mean and needn't be a level. Weight in a distant band can pull a mark far out, and the centre too.", "Densities of states are of both spins, and are converged to about 5%, except beside narrow peaks and in dips. Those at the Fermi level are averaged over about 0.1 eV, so beside a steep edge they take in its tail.", "The rest of the states lies in shells that aren't named, such as most elements' outer s, or in no orbital, as between the atoms. Most metals' empty p shells aren't projected on, so their neighbours' counts and shares take in part of that weight."], "values": {"filled_shells": {"Ti 3d": {"electrons_per_atom": 2.7, "centre_eV": -3.37, "lower_mark_eV": -5.4, "upper_mark_eV": -0.8}, "Rh 4d": {"electrons_per_atom": 8.4, "centre_eV": -3.63, "lower_mark_eV": -5.6, "upper_mark_eV": -1.9}, "Al 3p": {"electrons_per_atom": 2.1, "centre_eV": -4.63, "lower_mark_eV": -7.8, "upper_mark_eV": -1.6}}, "states_at_the_fermi_level_per_eV_per_atom": 0.64, "mean_states_per_eV_per_atom_in_ranges_from_the_fermi_level": {"−1.5 to 0 eV": 0.27, "−0.3 to 0 eV": 0.42, "0 to 0.3 eV": 0.86, "0 to 1.5 eV": 0.89}, "shares_at_the_fermi_level_percent": {"Rh 4d": 51, "Ti 3d": 31, "Al 3p": 12, "the rest": 7}, "states_at_the_fermi_level_per_eV_per_atom_of_its_element": {"Ti 3d": 1.17, "Rh 4d": 0.65, "Al 3p": 0.23}}, "structure": {"cell": {"a": 3.06, "c": 8.851}, "sites": [["Ti", "1a", 0, 0, 0], ["Rh", "1d", 0.5, 0.5, 0.5], ["Rh", "2h", 0.5, 0.5, 0.1679], ["Al", "2g", 0, 0, 0.3381]], "relaxed_in": "r²SCAN", "starting_structure": "a calculated one from the Alexandria database"}, "ground_state": {"method": "r²SCAN", "program": "our DFT code", "energy_above_hull_meV_per_atom": 65, "magnetic_order": "none"}, "notes_on_the_results": {"notes": ["Within 1.5 eV of the Fermi level the density of states, per eV and atom and averaged over about 0.1 eV, is highest (1.14) at +0.70 eV. Within 1.5 eV of the Fermi level it is lowest (0.16) at −0.75 eV."]}, "run_times": {"this_property": ["Our DFT code, r²SCAN single point with density of states (6 atoms, 576 k-points, 3,528-point k-mesh for the density of states): 30 s on 4 vCPUs (AMD EPYC)."]}}